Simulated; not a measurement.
{"formula": "Hf2Rh3Sn", "space_group": "P-3m1", "property": "relaxed structure and formation energy", "method": {"name": "r²SCAN", "program": "dft", "known_error": "On alloys and other crystals with few anions or none in our tests, it missed measured formation enthalpies by 0.05 eV per atom and volumes by 1.5% on average. Its competing phases and elements may have used any of our builds. Put on one zero, their energies agreed within 0.13 meV per atom in nine of ten, but about one magnetic run in fifty ended in another state."}, "notes": ["A learned potential took the relaxation's first steps, and DFT finished it. No distortion of lower symmetry was looked for, except any that an order of spins or orbitals brings, so the crystal may be unstable against one.", "The values with spin–orbit coupling rest on a further run, with no atom moved. All the others leave it out.", "The hull is built from a list of measured and predicted phases of these elements, in the same method. Most of those were relaxed by a learned potential and then loosely by DFT, which in a few left the potential's cell as it was.", "In our tests the cohesive energies of 22 transition metals missed by 0.4 eV per atom on average, and a compound carries its elements' errors in proportion.", "The states at the Fermi level are averaged over about 0.1 eV.", "A label such as Rh1 counts that element's sites, in the structure's order.", "The formation energy is relative to hcp Hf, fcc Rh and grey Sn.", "Our list of phases has no other structure of this formula, so none was compared.", "r²SCAN puts grey tin, the reference for Sn, about 0.1 eV per atom too far below white tin, the metal (against the real difference in Mehl et al., arXiv:2010.07168). So a metal's formation energy can be about 0.1 eV too high for each Sn atom, as our fit to measured intermetallics also finds, with a wide scatter. That changes its energy above the hull only where elemental Sn is a competing phase."], "values": {"formation_energy_eV_per_atom": -0.855, "energy_above_hull_meV_per_atom": 36, "cohesive_energy_eV_per_atom": 6.24, "band_gap_eV": 0.0, "states_at_fermi_level_per_eV_per_atom": 0.6, "unenhanced_sommerfeld_coefficient_mJ_per_K2_per_mol_of_atoms": 1.42, "density_g_per_cm3": 12.68, "volume_Å3_per_atom": 17.13, "magnetic_order": "none", "formation_energy_with_spin_orbit_eV_per_atom": -0.857, "band_gap_with_spin_orbit_eV": 0.0, "states_at_fermi_level_with_spin_orbit_per_eV_per_atom": 0.61, "dimensions_of_bonding": 3, "is_polar": false, "nearest_neighbours_Å": {"Hf–Rh": 2.68, "Rh–Sn": 2.85}, "neighbours": {"Hf": "8 Rh at 2.68 to 3.03 Å, 3 Sn at 3.20 Å and 3 Hf at 3.34 Å", "Rh1": "6 Hf at 2.83 Å, 2 Sn at 2.85 Å and 6 Rh at 3.11 Å", "Rh2": "5 Hf (1 at 2.68, 3 at 2.71 and 1 at 3.03 Å), 3 Sn at 2.90 Å and 3 Rh at 3.11 Å", "Sn": "8 Rh (2 at 2.85 and 6 at 2.90 Å) and 6 Hf at 3.20 Å"}, "lowest_mixture_of_other_formulas": [{"formula": "Hf2Rh3Sn2", "space_group": "R3m", "share_of_atoms": 0.467, "formation_energy_eV_per_atom": -0.844, "structure_is_by_analogy": true}, {"formula": "HfRh", "space_group": "Cmcm", "share_of_atoms": 0.267, "formation_energy_eV_per_atom": -0.946, "structure_is_by_analogy": true}, {"formula": "Hf2Rh5Sn", "space_group": "Pbam", "share_of_atoms": 0.267, "formation_energy_eV_per_atom": -0.919, "structure_is_from": "Alexandria"}], "energy_above_that_mixture_meV_per_atom": 36}, "structure": {"cell": {"a": 4.561, "c": 5.704}, "sites": [["Hf", "2d", "1/3", "2/3", 0.1803], ["Rh", "1a", 0, 0, 0], ["Rh", "2d", "1/3", "2/3", 0.711], ["Sn", "1b", 0, 0, 0.5]], "relaxed_in": "r²SCAN", "before_relaxation": {"source": "a guess, made by putting other elements into another crystal's structure, and relaxing or resizing it with learned potentials", "space_group": "P-3m1", "cell": {"a": 4.595, "c": 5.624}, "sites": [["Hf", "2d", "1/3", "2/3", 0.1832], ["Rh", "1a", 0, 0, 0], ["Rh", "2d", "1/3", "2/3", 0.7127], ["Sn", "1b", 0, 0, 0.5]]}}, "notes_on_the_results": {"notes": ["The relaxed crystal is itself among the listed phases, one built by analogy with a form of Sc₂Rh₃Sn.", "No lower state came from starting with parallel or opposed spins."]}, "run_times": {"relaxation_and_ground_state": ["The learned potential PET-MAD, first guess at the structure, which DFT may not use (6 atoms): 11 s on 4 vCPUs (AMD EPYC).", "r²SCAN single point, 7 runs: from 8 s (6 atoms, 384 k-points, light settings) to 20 s (12 atoms, 192 k-points, spin-polarised, light settings) on 4 vCPUs (AMD EPYC), summing to 92 s.", "r²SCAN single point, 2 runs (12 atoms, 192 k-points, spin-polarised, light settings): 14 to 19 s each on 16 vCPUs (AMD EPYC).", "r²SCAN relaxation (6 atoms, 448 k-points, 5 steps): 16 s on 4 vCPUs (AMD EPYC).", "r²SCAN single point with band energies (6 atoms, 525 k-points, bands at 231 k-points): 22 s on 4 vCPUs (AMD EPYC).", "r²SCAN single point with density of states (6 atoms, 240 k-points, 1,920-point k-mesh for the density of states): 13 s on 4 vCPUs (AMD EPYC).", "r²SCAN+SOC single point with density of states (6 atoms, 240 k-points, 1,920-point k-mesh for the density of states): 17 s on 16 vCPUs (AMD EPYC).", "Together these used 24 vCPU-minutes."]}}